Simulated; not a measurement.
{"material": "VGe₂ on InGaP₂(110)", "family": "metallic compounds on III–V and II–VI semiconductors", "design": {"semiconductor": "InGaP2", "face": "(110)", "contact": "VGe2"}, "name": "VGe₂ on InGaP₂(110)", "semiconductor": "InGaP2", "semiconductor_face": "(110)", "contact": "VGe2", "contact_structure": "CrSi₂ type", "contact_space_group": "P6_222", "spin": "none, so any magnetic order is left out", "terminating_element": null, "segregated_element": null, "method": "Periodic cells of alternating semiconductor and contact, each with two interfaces and its own orientation of the contact, which takes the strain. The learned potential PET-MAD chose each cell's endings and arrangement. Our DFT code then relaxed all but the semiconductor's middle in r²SCAN (PAW, 480 eV). A barrier joins r²SCAN's Fermi level to the bulk's HSE06 band edges through the electrostatic potential in that middle, with spin–orbit coupling in the valence edge. It and the interface energy are means of the cell's two interfaces. The interface energy is against the bulk semiconductor and the strained contact, whose strain energy is the learned potential's, at the chemical potentials given, which are in the middle of any range that is left free, and against the pure element for any added atoms. That with no reservoir has each cell at the potentials that favour it least, of those that the two crystals allow with the difference between the two mixed elements held as given. A relaxation has settled once its forces are under 0.12 eV/Å and the next step promises under 0.03 eV, or once they are under 0.35 eV/Å and two steps have gained under 0.03 eV.", "check_against_measurements": {"summary": "This method failed its comparison with measurements on such contacts. Against 47 published barriers of cleanly laid contacts on III–V crystals, nearly all pure metals and two on an antimony-covered face, it was 0.30 eV off (root mean square), and 0.19 eV too low on average. The difference between two contacts on one crystal was 0.22 eV off, which is worse than the 0.17 eV of predicting none, though the difference between two semiconductors under one metal did beat that. These compounds, the ordered alloys and interface energies are unchecked. So these values are this method's, and aren't known to be a real contact's.", "properties": {}}, "notes": ["with one cell, the barrier is that of the arrangement found, and another search could give a different one", "every interface is clean and at 0 K; the search lets the outer 3 to 4 Å of each crystal mix, which for a reactive metal can take up most or all of the contact, as that may be only 11 Å thick", "the search is short and can miss the lowest arrangement, and the barriers have no image lowering or band bending", "the k-mesh is shifted to leave out the zone's centre, so states at a band's very edge aren't sampled; a negative barrier means that the Fermi level lies in the band, and its size is rough", "VASP supplied the band edges' small steps from the k-mesh to the true extrema, and the spin–orbit shift", "the two mixed elements' chemical potentials differ as the energies of formation of InP and GaP do, or as nearly as the contact allows", "InGaP₂ is an ordered crystal, which stands for the alloy with equal parts"], "electron_barrier_eV": 0.82, "hole_barrier_eV": 0.92, "hse06_band_gap_eV": 1.73, "interface_energy_J_per_m2": 0.92, "interface_energy_with_no_reservoir_J_per_m2": 1.01, "values_are": "means over the cells", "cells_without_a_result": 0, "barrier_standard_error_eV": 0.14, "barrier_standard_error_is": "from the 0.14 eV by which such a contact's cells usually scatter", "chemical_potentials_against_the_elements_eV": {"In": -0.35, "Ga": -0.64, "P": -0.35, "V": -0.19, "Ge": -0.1}, "cells": [{"contact_face": "(10-10)", "contact_strains_percent": [-0.0, -2.7], "area_angstrom2": 91.5, "formula": "Ga27Ge57In29P56V34", "electron_barrier_eV": 0.82, "hole_barrier_eV": 0.92, "interface_energy_J_per_m2": 0.92, "k_mesh": [4, 2, 1], "largest_force_eV_per_angstrom": 0.088, "relaxation_settled": true, "thickest_mixed_layer_angstrom": 0.0, "contact_atoms": 91, "contact_atoms_over_3.6_angstrom_from_the_semiconductors": 57, "structure_from_the_learned_potential": {"lattice_angstrom": [[8.004, 0.0, 0.0], [0.0, 11.427, 0.0], [-0.684, -4.843, 42.358]], "species": ["V", "V", "V", "Ge", "Ge", "Ge", "Ge", "Ge", "Ge", "Ge", "V", "V", "V", "V", "V", "V", "Ge", "Ge", "Ge", "Ge", "P", "P", "Ga", "P", "In", "P", "Ga", "Ga", "In", "In", "In", "P", "P", "P", "In", "P", "P", "P", "Ga", "Ga", "P", "P", "Ga", "Ga", "In", "In", "In", "In", "P", "P", "P", "P", "Ga", "P", "Ga", "P", "Ga", "P", "Ga", "P", "P", "In", "P", "In", "P", "In", "P", "In", "Ga", "P", "Ga", "P", "Ga", "P", "Ga", "P", "P", "In", "P", "In", "P", "In", "P", "In", "Ga", "P", "Ga", "P", "Ga", "P", "Ga", "P", "P", "In", "P", "In", "P", "In", "P", "In", "Ga", "P", "Ga", "P", "Ga", "P", "Ga", "P", "P", "P", "P", "In", "P", "In", "In", "In", "Ga", "Ga", "P", "P", "P", "Ga", "Ga", "P", "P", "In", "P", "In", "In", "In", "P", "P", "V", "Ge", "Ge", "V", "V", "V", "V", "V", "V", "Ge", "Ge", "Ge", "Ge", "Ge", "Ge", "Ge", "Ge", "V", "V", "V", "Ge", "Ge", "Ge", "Ge", "Ge", "Ge", "Ge", "Ge", "Ge", "V", "V", "V", "V", "V", "V", "Ge", "Ge", "Ge", "Ge", "Ge", "Ge", "Ge", "Ge", "Ge", "V", "V", "V", "Ge", "Ge", "Ge", "Ge", "Ge", "Ge", "Ge", "Ge", "Ge", "V", "V", "V", "V", "V", "V", "Ge", "Ge", "Ge", "Ge", "Ge", "Ge", "Ge", "Ge", "Ge"], "cartesian_positions_angstrom": [[7.888, 2.711, -18.113], [2.5, 10.412, -18.1], [5.175, 6.541, -18.098], [1.544, 8.155, -17.445], [6.129, 8.782, -17.393], [6.79, 0.536, -17.26], [4.12, 4.375, -17.212], [0.804, 4.963, -17.232], [3.641, 1.152, -17.073], [1.209, 0.725, -16.619], [0.09, 9.85, -16.085], [5.489, 2.519, -16.038], [2.588, 6.289, -16.029], [7.675, 7.116, -16.032], [2.237, 3.059, -15.978], [5.127, 10.701, -15.959], [6.276, 5.019, -15.841], [2.826, 9.745, -15.659], [4.835, 7.223, -15.586], [7.807, 2.947, -15.568], [6.281, 8.877, -14.677], [1.514, 7.988, -14.624], [3.89, 4.574, -14.445], [5.929, 1.12, -14.171], [0.885, 5.166, -14.169], [2.072, 1.543, -14.004], [0.131, 11.421, -13.968], [3.818, 11.416, -13.766], [1.862, 8.6, -12.099], [6.026, 8.81, -12.095], [5.997, 2.678, -12.048], [4.072, 4.31, -12.052], [0.025, 4.263, -11.937], [0.028, 10.297, -11.862], [2.076, 2.767, -11.808], [3.886, 10.104, -11.838], [6.036, 7.066, -10.195], [1.999, 6.98, -10.143], [4.05, 5.731, -10.124], [7.996, 5.695, -10.046], [5.991, 1.27, -9.948], [2.024, 1.276, -9.828], [3.986, 11.386, -9.857], [0.012, 11.453, -9.842], [2.007, 8.507, -8.06], [6.016, 8.507, -8.058], [5.987, 2.881, -7.997], [2.015, 2.936, -7.945], [4.021, 4.476, -8.053], [7.986, 4.439, -8.014], [0.007, 10.061, -7.951], [4.014, 10.046, -7.939], [8.004, 0.0, -6.003], [6.003, 7.021, -6.003], [8.004, 5.714, -6.003], [6.003, 1.308, -6.003], [4.002, 0.0, -6.003], [2.001, 7.021, -6.003], [4.002, 5.714, -6.003], [2.001, 1.308, -6.003], [8.004, 10.119, -4.002], [6.003, 8.57, -4.002], [8.004, 4.406, -4.002], [6.003, 2.857, -4.002], [4.002, 10.119, -4.002], [2.001, 8.57, -4.002], [4.002, 4.406, -4.002], [2.001, 2.857, -4.002], [8.004, 0.0, -2.001], [6.003, 7.021, -2.001], [8.004, 5.714, -2.001], [6.003, 1.308, -2.001], [4.002, 0.0, -2.001], [2.001, 7.021, -2.001], [4.002, 5.714, -2.001], [2.001, 1.308, -2.001], [8.004, 10.119, 0.0], [6.003, 8.57, 0.0], [8.004, 4.406, 0.0], [6.003, 2.857, 0.0], [4.002, 10.119, 0.0], [2.001, 8.57, 0.0], [4.002, 4.406, 0.0], [2.001, 2.857, 0.0], [8.004, 0.0, 2.001], [6.003, 7.021, 2.001], [8.004, 5.714, 2.001], [6.003, 1.308, 2.001], [4.002, 0.0, 2.001], [2.001, 7.021, 2.001], [4.002, 5.714, 2.001], [2.001, 1.308, 2.001], [8.004, 10.119, 4.002], [6.003, 8.57, 4.002], [8.004, 4.406, 4.002], [6.003, 2.857, 4.002], [4.002, 10.119, 4.002], [2.001, 8.57, 4.002], [4.002, 4.406, 4.002], [2.001, 2.857, 4.002], [8.004, 0.0, 6.003], [6.003, 7.021, 6.003], [8.004, 5.714, 6.003], [6.003, 1.308, 6.003], [4.002, 0.0, 6.003], [2.001, 7.021, 6.003], [4.002, 5.714, 6.003], [2.001, 1.308, 6.003], [0.024, 10.067, 7.929], [4.009, 10.085, 7.96], [7.975, 4.428, 8.042], [6.014, 8.586, 7.939], [4.004, 4.468, 8.089], [2.0, 2.933, 7.984], [5.987, 2.895, 7.996], [2.0, 8.513, 8.047], [0.046, 11.39, 9.843], [4.071, 11.439, 9.888], [2.06, 1.26, 9.854], [6.091, 1.313, 9.953], [5.978, 7.153, 9.978], [4.006, 5.873, 10.068], [7.778, 5.65, 10.103], [1.846, 6.871, 10.128], [3.989, 10.203, 11.869], [1.905, 8.79, 11.859], [7.978, 10.371, 11.981], [6.034, 8.666, 12.052], [6.84, 2.115, 12.245], [1.951, 1.651, 12.306], [7.43, 4.959, 12.533], [4.116, 5.814, 12.609], [1.625, 6.043, 12.704], [4.403, 1.976, 13.55], [2.898, 4.155, 13.962], [5.6, 4.111, 14.016], [3.449, 11.113, 14.014], [5.904, 6.792, 14.034], [0.308, 0.26, 14.022], [0.57, 3.396, 14.071], [3.002, 7.534, 14.105], [0.39, 7.452, 14.432], [5.918, 11.222, 14.486], [4.853, 8.991, 14.971], [1.585, 9.656, 15.002], [2.116, 1.57, 15.281], [6.904, 2.028, 15.317], [7.401, 5.257, 15.412], [4.219, 5.731, 15.514], [1.798, 5.555, 16.048], [7.193, 9.328, 16.045], [4.522, 1.668, 16.139], [0.35, 11.546, 16.681], [2.966, 7.845, 16.677], [5.611, 3.905, 16.742], [3.362, 10.865, 16.658], [6.006, 7.161, 16.733], [0.702, 3.31, 16.722], [3.156, 3.611, 17.365], [5.838, 11.206, 17.31], [0.518, 7.45, 17.31], [2.052, 1.388, 18.13], [4.708, 9.004, 18.149], [7.364, 5.205, 18.133], [6.959, 2.036, 18.136], [1.624, 9.667, 18.118], [4.276, 5.852, 18.159], [4.508, 1.691, 18.814], [7.172, 9.335, 18.79], [1.818, 5.54, 18.796], [0.719, 3.311, 19.48], [3.394, 10.916, 19.474], [6.056, 7.124, 19.486], [0.273, 11.549, 19.469], [2.935, 7.742, 19.482], [5.602, 3.924, 19.492], [3.156, 3.622, 20.191], [5.837, 11.234, 20.201], [0.491, 7.43, 20.182], [6.943, 2.021, 20.876], [1.611, 9.649, 20.88], [4.277, 5.839, 20.894], [2.049, 1.4, 20.881], [4.72, 9.02, 20.889], [7.384, 5.214, 20.872], [1.834, 5.529, 21.554], [4.493, 1.708, 21.561], [7.169, 9.33, 21.564], [0.694, 3.3, 22.213], [3.367, 10.915, 22.239], [6.03, 7.104, 22.257], [5.612, 3.935, 22.212], [0.289, 11.552, 22.243], [2.972, 7.765, 22.254], [3.154, 3.613, 23.055], [5.83, 11.236, 23.038], [0.516, 7.431, 23.01], [7.347, 5.178, 23.619], [2.039, 1.35, 23.67], [4.716, 9.025, 23.696], [6.946, 2.054, 23.65], [1.654, 9.659, 23.682], [4.249, 5.885, 23.687]]}, "structure_relaxed_in_r2scan": {"lattice_angstrom": [[8.004, 0.0, 0.0], [0.0, 11.427, 0.0], [-0.68, -4.838, 42.399]], "species": ["V", "V", "V", "Ge", "Ge", "Ge", "Ge", "Ge", "Ge", "Ge", "V", "V", "V", "V", "V", "V", "Ge", "Ge", "Ge", "Ge", "P", "P", "Ga", "P", "In", "P", "Ga", "Ga", "In", "In", "In", "P", "P", "P", "In", "P", "P", "P", "Ga", "Ga", "P", "P", "Ga", "Ga", "In", "In", "In", "In", "P", "P", "P", "P", "Ga", "P", "Ga", "P", "Ga", "P", "Ga", "P", "P", "In", "P", "In", "P", "In", "P", "In", "Ga", "P", "Ga", "P", "Ga", "P", "Ga", "P", "P", "In", "P", "In", "P", "In", "P", "In", "Ga", "P", "Ga", "P", "Ga", "P", "Ga", "P", "P", "In", "P", "In", "P", "In", "P", "In", "Ga", "P", "Ga", "P", "Ga", "P", "Ga", "P", "P", "P", "P", "In", "P", "In", "In", "In", "Ga", "Ga", "P", "P", "P", "Ga", "Ga", "P", "P", "In", "P", "In", "In", "In", "P", "P", "V", "Ge", "Ge", "V", "V", "V", "V", "V", "V", "Ge", "Ge", "Ge", "Ge", "Ge", "Ge", "Ge", "Ge", "V", "V", "V", "Ge", "Ge", "Ge", "Ge", "Ge", "Ge", "Ge", "Ge", "Ge", "V", "V", "V", "V", "V", "V", "Ge", "Ge", "Ge", "Ge", "Ge", "Ge", "Ge", "Ge", "Ge", "V", "V", "V", "Ge", "Ge", "Ge", "Ge", "Ge", "Ge", "Ge", "Ge", "Ge", "V", "V", "V", "V", "V", "V", "Ge", "Ge", "Ge", "Ge", "Ge", "Ge", "Ge", "Ge", "Ge"], "cartesian_positions_angstrom": [[7.881, 2.684, -18.104], [2.502, 10.412, -18.12], [5.181, 6.534, -18.099], [1.584, 8.151, -17.442], [6.085, 8.781, -17.393], [6.787, 0.521, -17.3], [4.098, 4.377, -17.262], [0.796, 4.968, -17.279], [3.645, 1.152, -17.111], [1.206, 0.705, -16.646], [0.054, 9.807, -16.08], [5.459, 2.522, -16.048], [2.577, 6.258, -16.059], [7.699, 7.148, -16.045], [2.234, 3.086, -16.015], [5.156, 10.742, -15.933], [6.25, 5.022, -15.847], [2.881, 9.728, -15.699], [4.822, 7.187, -15.597], [7.784, 2.968, -15.564], [6.239, 8.865, -14.678], [1.568, 7.99, -14.656], [3.879, 4.551, -14.43], [5.968, 1.108, -14.2], [0.791, 5.22, -14.16], [2.046, 1.554, -13.994], [0.168, 11.386, -13.973], [3.807, 11.424, -13.757], [1.872, 8.587, -12.12], [6.028, 8.795, -12.102], [6.0, 2.665, -12.07], [4.091, 4.32, -12.039], [0.026, 4.254, -11.928], [0.031, 10.283, -11.857], [2.094, 2.798, -11.807], [3.89, 10.105, -11.827], [6.031, 7.065, -10.185], [1.996, 6.98, -10.146], [4.048, 5.729, -10.113], [7.99, 5.689, -10.043], [5.993, 1.263, -9.957], [2.028, 1.278, -9.838], [3.99, 11.386, -9.858], [0.017, 11.45, -9.849], [2.005, 8.506, -8.07], [6.019, 8.509, -8.064], [5.984, 2.878, -8.008], [2.016, 2.931, -7.952], [4.018, 4.472, -8.043], [7.986, 4.432, -8.006], [0.009, 10.062, -7.948], [4.013, 10.043, -7.933], [8.004, 0.0, -6.003], [6.003, 7.021, -6.003], [8.004, 5.714, -6.003], [6.003, 1.308, -6.003], [4.002, 0.0, -6.003], [2.001, 7.021, -6.003], [4.002, 5.714, -6.003], [2.001, 1.308, -6.003], [8.004, 10.119, -4.002], [6.003, 8.57, -4.002], [8.004, 4.406, -4.002], [6.003, 2.857, -4.002], [4.002, 10.119, -4.002], [2.001, 8.57, -4.002], [4.002, 4.406, -4.002], [2.001, 2.857, -4.002], [8.004, 0.0, -2.001], [6.003, 7.021, -2.001], [8.004, 5.714, -2.001], [6.003, 1.308, -2.001], [4.002, 0.0, -2.001], [2.001, 7.021, -2.001], [4.002, 5.714, -2.001], [2.001, 1.308, -2.001], [8.004, 10.119, 0.0], [6.003, 8.57, 0.0], [8.004, 4.406, 0.0], [6.003, 2.857, 0.0], [4.002, 10.119, 0.0], [2.001, 8.57, 0.0], [4.002, 4.406, 0.0], [2.001, 2.857, 0.0], [8.004, 0.0, 2.001], [6.003, 7.021, 2.001], [8.004, 5.714, 2.001], [6.003, 1.308, 2.001], [4.002, 0.0, 2.001], [2.001, 7.021, 2.001], [4.002, 5.714, 2.001], [2.001, 1.308, 2.001], [8.004, 10.119, 4.002], [6.003, 8.57, 4.002], [8.004, 4.406, 4.002], [6.003, 2.857, 4.002], [4.002, 10.119, 4.002], [2.001, 8.57, 4.002], [4.002, 4.406, 4.002], [2.001, 2.857, 4.002], [8.004, 0.0, 6.003], [6.003, 7.021, 6.003], [8.004, 5.714, 6.003], [6.003, 1.308, 6.003], [4.002, 0.0, 6.003], [2.001, 7.021, 6.003], [4.002, 5.714, 6.003], [2.001, 1.308, 6.003], [0.024, 10.057, 7.921], [4.004, 10.086, 7.957], [7.968, 4.425, 8.025], [6.008, 8.588, 7.938], [3.997, 4.47, 8.088], [1.998, 2.94, 7.982], [5.978, 2.902, 7.984], [2.003, 8.514, 8.052], [0.056, 11.391, 9.834], [4.075, 11.453, 9.885], [2.06, 1.27, 9.839], [6.107, 1.324, 9.93], [5.953, 7.152, 9.966], [3.975, 5.865, 10.098], [7.749, 5.632, 10.091], [1.814, 6.884, 10.097], [3.998, 10.214, 11.849], [1.91, 8.807, 11.872], [7.961, 10.386, 11.971], [6.045, 8.65, 12.046], [6.846, 2.211, 12.185], [1.981, 1.64, 12.292], [7.467, 4.944, 12.523], [4.122, 5.818, 12.626], [1.701, 6.057, 12.695], [4.441, 1.967, 13.515], [2.922, 4.093, 13.946], [5.634, 4.126, 14.026], [3.433, 11.103, 14.025], [5.861, 6.817, 14.049], [0.383, 0.271, 14.031], [0.581, 3.404, 14.085], [2.995, 7.501, 14.115], [0.37, 7.426, 14.447], [5.944, 11.233, 14.545], [4.832, 9.012, 14.989], [1.582, 9.643, 15.005], [2.14, 1.598, 15.282], [6.911, 2.029, 15.301], [7.396, 5.259, 15.404], [4.217, 5.696, 15.512], [1.797, 5.549, 16.017], [7.204, 9.329, 16.041], [4.527, 1.645, 16.139], [0.369, 11.564, 16.679], [2.96, 7.852, 16.684], [5.617, 3.905, 16.738], [3.359, 10.848, 16.657], [5.986, 7.157, 16.732], [0.696, 3.301, 16.736], [3.155, 3.606, 17.361], [5.853, 11.218, 17.302], [0.499, 7.434, 17.302], [2.066, 1.384, 18.141], [4.718, 9.02, 18.134], [7.368, 5.201, 18.136], [6.96, 2.031, 18.142], [1.602, 9.644, 18.12], [4.27, 5.838, 18.158], [4.511, 1.688, 18.822], [7.165, 9.335, 18.816], [1.817, 5.534, 18.804], [0.713, 3.307, 19.495], [3.389, 10.912, 19.472], [6.053, 7.117, 19.494], [0.273, 11.549, 19.479], [2.941, 7.739, 19.478], [5.61, 3.92, 19.499], [3.163, 3.615, 20.193], [5.839, 11.23, 20.22], [0.496, 7.429, 20.206], [6.946, 2.027, 20.897], [1.611, 9.645, 20.903], [4.274, 5.84, 20.899], [2.053, 1.384, 20.888], [4.716, 9.013, 20.906], [7.384, 5.206, 20.882], [1.831, 5.525, 21.56], [4.496, 1.704, 21.581], [7.162, 9.331, 21.582], [0.71, 3.301, 22.228], [3.375, 10.909, 22.264], [6.028, 7.113, 22.278], [5.609, 3.936, 22.227], [0.286, 11.545, 22.267], [2.968, 7.755, 22.278], [3.162, 3.61, 23.045], [5.835, 11.248, 23.076], [0.509, 7.418, 23.018], [7.346, 5.157, 23.66], [2.041, 1.353, 23.684], [4.707, 9.029, 23.721], [6.953, 2.092, 23.684], [1.656, 9.652, 23.718], [4.252, 5.885, 23.684]]}}], "notes_on_the_results": {"notes": ["the search could add or remove atoms at the chemical potentials given, as if from a reservoir, and the interface energy includes what that gained; had the two crystals been their only source, with pure elements left over or the alloy's proportions shifted, the same cells would give 1.01 J/m², or less if those elements reacted in turn"]}, "run_times": ["structure search with the learned potential PET-MAD, 3 runs (141 to 213 atoms): 735 to 1,422 s each on 16 vCPUs (AMD EPYC).", "r²SCAN relaxation in our DFT code (203 atoms): 438 s on 16 vCPUs (AMD EPYC).", "r²SCAN single point in our DFT code (203 atoms): 557 s on 60 vCPUs (Intel Xeon)."]}